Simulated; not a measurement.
{"formula": "ScRhAgIn", "space_group": "F-43m", "property": "optical response and colour of a metal", "method": {"name": "r²SCAN", "program": "dft", "known_error": "In our tests on 21 metals, its reflectance near 633 nm missed the measured one by 4 percentage points in the median, but by 19 to 28 in copper, TiN and AuAl₂, and in an earlier test by 38 in VN."}, "notes": ["The spectrum is that of independent particles, without local fields or spin–orbit coupling. The free electrons' damping isn't calculated, but taken as 0.1 eV. The transitions between bands are smeared by 0.1 eV, and their lifetimes, which would smooth peaks and dips, are left out.", "A reflectance is a flat surface's at normal incidence, and the colour is that of its mirror reflection in daylight. They and ε are means over polarisations. The film is free-standing and has that mean ε, and the sunlight is AM1.5G. The sphere is far smaller than the wavelength, and a value for a range is a mean over photon energy. The dip is the lowest clear local minimum from 390 to 750 nm, and its place is only rough.", "r²SCAN puts the filled d bands of Ag too high, so any transitions from them begin too low, in a true metal by some tenths of an eV.", "The lowest plasmon is taken as the first energy at which ε₁ rises through zero with an ε₂ under 2, or under 5 if that zero is sharp. The strongest peak of energy loss can lie far higher."], "structure": {"cell": {"a": 6.57}, "sites": [["Sc", "4a", 0, 0, 0], ["Rh", "4c", 0.25, 0.25, 0.25], ["Ag", "4d", 0.75, 0.75, 0.75], ["In", "4b", 0.5, 0.5, 0.5]], "relaxed_in": "r²SCAN", "starting_structure": "a calculated one from the Alexandria database"}, "values": {"unscreened_plasma_energy_of_free_electrons_eV": 5.4, "lowest_plasmon_eV": 6.28, "interband_onset_eV": null, "reflectance_percent": {"450 nm": 47, "550 nm": 40, "633 nm": 43, "650 nm": 45}, "permittivity_at_633_nm": {"ε1": -0.08, "ε2": 11}, "dip_in_reflectance": {"wavelength_nm": 560, "reflectance_percent": 39}, "interband_ε2": {"0.5 eV": 65, "0.75 eV": 31, "1 eV": 11, "1.25 eV": 14, "1.5 eV": 17, "2 eV": 10, "3 eV": 11, "5 eV": 6.3}, "plasmonic_quality_−ε1/ε2_at_633_nm": 0.01, "colour_CIELAB": {"L*": 70, "a*": 3, "b*": -7, "C*": 7}, "sunlight_absorbed_by_an_opaque_piece_percent": 43, "daylight_through_a_10_nm_film_percent": 36, "absorption_of_a_small_sphere_in_water_um2_per_um3": {"400 to 700 nm": 18, "700 to 1350 nm": 8.1}, "mean_interband_ε2_from_800_to_2500_nm": 24}, "ground_state": {"method": "r²SCAN", "program": "dft", "energy_above_hull_meV_per_atom": 86, "magnetic_order": "none"}, "notes_on_the_results": {"notes": ["The mean ε₁ first rises through zero at 1.96 eV, but with an ε₂ of 11 that is too damped to count as a plasmon. The lowest zero that is sharp, or has little loss, is the plasmon at 6.28 eV.", "Up to 8 eV, the mean ε₂ of the transitions between bands has 6 peaks, of which the lowest in energy and the most prominent are 65 at 0.5 eV, 20 at 1.4 eV, 15 at 2.6 eV and 14 at 3.5 eV. It is already over 1 at 0.3 eV, the lowest energy that is looked at, so no onset is given. A clear window, in which it stays under 1 just above the plasmon, is looked for only where the plasmon lies under 5 eV.", "Between 0.5 and 5 eV, a small sphere of it in water absorbs with its most prominent peak at 4.76 eV, where its cross-section for each volume is 83 μm² per μm³ and ε is −2.6 + 6.0i. The sphere's plasmon needs ε₁ near −3.5 and a small ε₂."]}, "run_times": {"this_property": ["r²SCAN single point with independent-particle optics (4 atoms, 1,024 k-points, 63 bands, k·p interpolation between the k-points): 26 s on 4 vCPUs (AMD EPYC)."]}}